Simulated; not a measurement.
{"molecule": "SeCl(SH)", "what": "The cross section and rate for the ionisation of chloro(sulfanyl)selenium by electrons, with its polarisability, in the gas", "formula": "HClSSe", "ligands": {"SH": "sulfanyl"}, "about": "Each species is calculated as one molecule in vacuum, in its lowest form found. Molecules are chosen to fill series, and some have never been made.", "series": ["The ions of MCl(SH), in the gas", "The ions of Se(SH)X, in the gas", "The ions of SeClX, in the gas", "The ions of SeCl₂₋ₙ(SH)ₙ, in the gas"], "method": {"structure": "The lowest form found of the neutral, a singlet, from starts that the learned potential OrbMol-v2 proposed. It was relaxed in ωB97X-D3(BJ), in PySCF.", "cross_section": "The binary-encounter-Bethe (BEB) model of Kim and Rudd (Phys. Rev. A 50, 3954), a formula with no fitted constant, on the binding and kinetic energies of Hartree–Fock orbitals from PySCF 2.15.1. Those are in def2-TZVP. The level with the largest share (94%) of the orbital that ωB97X-D3(BJ)'s ion lacks is moved to ωB97M-V's vertical ionisation energy, as is any that lies above that, and the others keep Hartree–Fock's energies, which are often too deep. The rates depend strongly on those levels, so they're rougher than the peak. It's the total over all the ions that a collision gives, but leaves out excitation followed by autoionisation. Orbitals of like energies are listed together. Atoms beyond Ne have that basis uncontracted, and SBKJC core potentials, after Huo and Kim (Chem. Phys. Lett. 319, 576). Ionisation from those cores is left out.", "on_G₀W₀'s_levels": "The same sum, on ωB97X-D3(BJ)'s orbitals in that basis, with their binding energies from PySCF's G₀W₀ (density-fitted, by analytic continuation), and with no level moved. Each estimates a band of the photoelectron spectrum, without spin–orbit coupling, though beyond about 20 eV a real band often breaks up into satellites. Levels that DFT puts deeper than 40 eV only keep DFT's energies, and are marked so. A level's make-up is Löwdin's, in the free atoms' orbitals.", "dipole_and_polarisability": "ωB97M-V without its VV10 term, in PySCF, with all electrons in x2c-TZVPPall and diffuse functions. The polarisability is the electronic part alone, from the dipole in small static fields."}, "checks_against_measurements": ["On 13 measured peak cross sections of main-group molecules (etchants, CO2 and halides of Si, Ga, Ge and Sn), BEB on Hartree–Fock's levels is off by a mean of 1.54 Å² (20.6%), and it misses the limits that were set beforehand (20% in values, 50% in their differences, and 85% of those with the right sign). Its mean signed error is -9.8%, and its largest is 3.71 Å². Its differences between related molecules are 38% off, and 10 of the 11 that are clearly not zero have the right sign. On those 13, BEB on G₀W₀'s levels is off by 22.7%, and misses the limits too. On 7 more (alcohols, oxides of nitrogen and C2H2), which are too few to judge, the two are off by 12.5% and 20.6%, or 16.1% and 19.5% with a rough value for SiMe4.", "The rates, and the cross sections away from the peak, aren't checked.", "On 240 measured photoelectron bands up to 20 eV, of 50 small closed-shell molecules with no metal (matched in order), G₀W₀ is off by a mean of 0.24 eV (1.6%) and at most 1.0 eV, which passes the limit of 3% that was set beforehand. On 58 measured first bands of closed shells, many with heavy atoms, G₀W₀ is off by a mean of 0.15 eV (1.3%) and at most 0.5 eV, which passes the limit of 3% that was set beforehand. Radicals' aren't checked.", "On 16 measured polarisabilities (of hydrides, halides, three metallocenes and OsO4), ωB97M-V is off by a mean of 0.31 Å³ (3.6%), which passes the limit of 6% that was set beforehand, as do its trends. It had no case like this one, so this counts as unchecked."], "vertical_ionisation_energy_eV": {"ωB97M-V": 9.32, "PBE0-D3(BJ)": 9.22, "r²SCAN-D4": 9.12, "B2GP-PLYP-D3(BJ)": 9.27, "CCSD(T)": 9.34}, "Hartree–Fock_orbitals_[binding_eV,kinetic_eV,electrons]": [[9.7, 19.8, 2, "moved to the ionisation energy"], [11.0, 20.0, 2], [12.0, 22.3, 2], [13.4, 21.4, 2], [14.1, 18.4, 2], [14.6, 19.3, 2], [16.2, 18.5, 2], [23.3, 15.1, 2], [27.9, 12.5, 2], [30.6, 12.1, 2]], "BEB_cross_section_Å²": {"10 eV": 0.139, "12 eV": 0.702, "15 eV": 2.17, "20 eV": 4.95, "30 eV": 8.33, "50 eV": 10.8, "70 eV": 11.0, "100 eV": 10.3, "200 eV": 7.74, "500 eV": 4.34, "1000 eV": 2.58}, "its_peak": {"eV": 64, "Å²": 11.0}, "BEB_rate_coefficient_for_Maxwellian_electrons_m³_per_s": {"kT = 2 eV": {"value": 3.8e-16, "with_the_methods'_highest_and_lowest_ionisation_energies": [3.8e-16, 4.2e-16]}, "kT = 3 eV": {"value": 2.9e-15, "with_the_methods'_highest_and_lowest_ionisation_energies": [2.9e-15, 3.1e-15]}, "kT = 5 eV": {"value": 1.8e-14, "with_the_methods'_highest_and_lowest_ionisation_energies": [1.8e-14, 1.8e-14]}, "kT = 10 eV": {"value": 8.6e-14, "with_the_methods'_highest_and_lowest_ionisation_energies": [8.6e-14, 8.7e-14]}}, "on_G₀W₀'s_levels": {"G₀W₀_levels_[binding_eV,kinetic_eV,electrons,make-up]": [[9.4, 20.3, 2, "70% Se 4p, 22% Cl 3p"], [10.5, 20.4, 2, "82% S 3p"], [11.4, 22.9, 2, "65% Cl 3p"], [12.5, 21.1, 2, "74% Cl 3p"], [13.3, 17.9, 2, "32% Cl 3p, 31% Se 4p"], [13.9, 19.2, 2, "37% Cl 3p, 28% Se 4p"], [15.3, 18.7, 2, "41% S 3p, 20% Se 4p"], [20.7, 15.4, 2, "43% Se 4s, 20% S 3s"], [24.1, 13.0, 2, "43% S 3s, 30% Cl 3s"], [26.2, 11.6, 2, "50% Cl 3s, 30% Se 4s"]], "BEB_cross_section_Å²": {"10 eV": 0.126, "12 eV": 0.818, "15 eV": 2.59, "20 eV": 5.61, "30 eV": 9.35, "50 eV": 11.9, "70 eV": 12.0, "100 eV": 11.2, "200 eV": 8.35, "500 eV": 4.65, "1000 eV": 2.76}, "its_peak": {"eV": 62, "Å²": 12.1}, "BEB_rate_coefficient_for_Maxwellian_electrons_m³_per_s": {"kT = 2 eV": 4.4e-16, "kT = 3 eV": 3.4e-15, "kT = 5 eV": 2e-14, "kT = 10 eV": 9.6e-14}, "agreement": "Its first level, at 9.36 eV, is within 1% of ωB97M-V's vertical ionisation energy. Its peak is 10% above that on Hartree–Fock's levels, and its rate at kT = 3 eV is 15% above theirs."}, "in_ωB97M-V": {"dipole_moment_D": 1.62, "mean_polarisability_Å³": 9.81}, "atoms_in_ωB97X-D3(BJ)_Å": "Se 0.000 0.000 0.000; Cl -0.700 -0.993 1.796; S -1.677 1.228 -0.537; H -1.379 2.298 0.216", "run_times": ["ωB97X-D3(BJ) relaxations of a neutral species, with its vibrations, and its single points in four functionals and with spin–orbit coupling, and its ions at that structure, its Hartree–Fock orbitals and its dipole in small fields, in PySCF (4 atoms): 152 s on 4 vCPUs (AMD EPYC).", "ωB97X-D3(BJ) single points of a neutral and its cation, with the neutral's Hartree–Fock orbitals and G0W0 levels, in PySCF (4 atoms): 42 s on 4 vCPUs (AMD EPYC)."]}